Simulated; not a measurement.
{"material": "P4₂/mnm RuO₂(100) on P6₃/mmc MnBi(10-10)", "family": "joints between two conductors", "design": {"substrate": "MnBi", "film": "RuO2", "fit": 1}, "method": "One abrupt interface between two stoichiometric slabs in vacuum, at 0 K, with the film strained to the substrate. Indices are on the axes of each space group's standard setting. Each crystal was relaxed beforehand in r²SCAN+rVV10 in VASP. The learned potential PET-MAD ranked its faces and endings, and with D3 chose the arrangement, and but for magnetic metals and some other magnets set the film's thinning and inner displacements and each slab's far face, which DFT holds as they are. r²SCAN+rVV10 in our DFT code (PAW, 480 eV, dipole correction) relaxed up to 6 Å on each side of the interface, and the same atoms of each slab alone, for up to three pairs of endings. The values are those of the pair with the highest work of separation less the cost of its two cuts, which is the potential's less what the bare slabs gain in DFT. RuO₂, which isn't taken to be a magnet, has no spin as a bare slab in those relaxations. Where that lowers it, the joined cell is also started from the lowest slab's spins, in both directions. Each cell's lowest state counts, and those single points give the energies and the levels.", "check_against_measurements": {"summary": "The works were compared with published values for 30 pairs. The 6 pairs of solid elements, whose values rest on estimated surface energies, were 0.27 J/m² off (root mean square), but the 24 of a metal on a carbide, nitride or boride, mostly measured as liquid drops and then raised by 28% (the median by which the solid metals' calculated surface energies exceed their liquids' measured surface tensions), were 1.3 J/m² too high on average, and their differences hardly beat predicting none (1.15 against 1.26 J/m²). The work functions of 41 faces, nearly all of elements, were 0.31 eV off, and 0.11 eV too low on average. Works between other compounds, and the distance, are unchecked. About a fifth of the library was added after this comparison: most of its magnets, ordered alloys and semimetals, every crystal of over 24 atoms, and those with Pr, Nd or a noble gas.", "properties": {"work of separation": {"bar": "missed, with an error in a change of 1.18 J/m², against a bar of 0.45 and 1.44 for predicting no change", "least_change_taken_as_resolved": "1.45 J/m²"}, "contact potential": {"bar": "missed, with an error in a change of 0.41 eV, against a bar of 0.30 and 0.82 for predicting no change", "least_change_taken_as_resolved": "0.45 eV"}}}, "warnings": ["r²SCAN often makes a magnetic metal's moments too large, as it may MnBi's.", "Nothing tests how far the two crystals would react in time, or whether this interface could be grown. Other faces, endings or oxygen contents can give very different values."], "caution": "Some of these results are doubtful; see the notes after them.", "substrate": {"formula": "MnBi", "space_group": "P6_3/mmc", "lattice_lengths_A": [4.28, 4.28, 5.998], "face": "(10-10)", "cells_in_the_ending": 1, "outer_planes_before_relaxing": "Bi, Mn₂ at 1.2 Å, Bi at 2.5 Å", "on_the_relaxed_bare_face": "each element's outermost atom lies at a depth of 0.0 Å for Bi and 1.3 Å for Mn", "bare_work_function_eV": 4.42}, "film": {"formula": "RuO2", "space_group": "P4_2/mnm", "lattice_lengths_A": [4.469, 4.469, 3.11], "face": "(100)", "cells_in_the_ending": 1, "outer_planes_before_relaxing": "O, Ru at 0.9 Å, O at 1.7 Å, O at 2.2 Å", "on_the_relaxed_bare_face": "each element's outermost atom lies at a depth of 0.0 Å for O and 1.0 Å for Ru", "note": "The lattice lengths are the unstrained crystal's, and the bare levels the strained film's.", "bare_work_function_eV": null}, "fit": "2 cells of RuO₂(100) on 1 of MnBi(10-10), with [010] along [1-210], in 25.7 Å² and 52 atoms; the film is strained by −3.6% and −4.2% in the plane and +5.2% along its normal", "values": {"work_of_separation_J_per_m2": 1.68, "shortest_distance_across_A": 1.94, "contact_potential_eV": null}, "standard_errors": {}, "definitions": {"work_of_separation_J_per_m2": "The energy to part the interface into two relaxed slabs, with the film still strained.", "shortest_distance_across_A": "The shortest distance between an atom of the substrate and one of the film.", "contact_potential_eV": "The film's work function less the substrate's, on the bare faces that join."}, "search": ["the learned potential PET-MAD, with D3's dispersion, relaxed 32 placings, and has a work of separation of 2.59 J/m² for this one", "MnBi ends, before relaxing and in one cell of its face, in Bi, Mn₂ at 1.2 Å, Bi at 2.5 Å", "RuO₂ ends, before relaxing and in one cell of its face, in O, Ru at 0.9 Å, O at 1.7 Å, O at 2.2 Å", "the potential has no spin, and was given Ti in place of Mn", "in the search, magnetic MnBi kept its bulk's structure throughout"], "other_endings": [], "bonding": "shortest distance across 1.94 Å (O–Mn, the film's atom first); contacts within 1.17 times their covalent radii and 0.7 Å of both atoms' shortest: O–Mn 7.8 per nm² at 1.94 Å, Ru–Bi 3.9 per nm² at 2.76 Å", "magnetism": ["bulk MnBi is ferromagnetic, with 4.0 µB on Mn and 3.9 µB for each formula unit, which came lowest from 6 collinear starts in VASP's r²SCAN before it was relaxed, by 113 meV for each magnetic atom; longer and non-collinear orders weren't tried, and the real crystal's may differ", "in our DFT code, by Hirshfeld's partition and not in VASP's spheres, its magnetic atoms nearest the interface have 3.8 µB on Mn, against 4.2 µB on Mn at the bare face; inside the slab they have 4.0 µB on Mn", "in their lowest states, the joined cell has 27.9 µB, and its parts 31.5"], "moments_of_the_structures_atoms_bohr_magnetons": [-0.38, 4.25, 4.25, -0.13, -0.15, 4.03, 4.03, -0.15, -0.13, 4.03, 4.03, -0.2, -0.12, 3.8, 3.8, -0.28, 0.01, -1.16, -0.03, -0.14, -0.57, -0.04, 0.01, 0.63, 0.01, -0.02, -0.73, -0.01, 0.03, 0.67, -0.05, -0.08, -1.02, -0.09, 0.01, 1.27, -0.02, 0.03, -0.58, -0.02, 0.01, 0.57, 0.01, -0.03, -0.76, -0.01, 0.02, 0.67, -0.03, -0.09, -1.12, -0.1], "structure": {"cell_A": [[4.28, 0.0, 0.0], [0.0, 5.998, 0.0], [0.0, 0.0, 43.2]], "symbols": "Bi Mn Mn Bi Bi Mn Mn Bi Bi Mn Mn Bi Bi Mn Mn Bi O Ru O O Ru O O Ru O O Ru O O Ru O O Ru O O Ru O O Ru O O Ru O O Ru O O Ru O O Ru O", "substrate_atoms": 16, "positions_from_the_learned_potential_A": [[0.0, 1.5, 7.44], [2.14, 0.0, 8.68], [2.14, 3.0, 8.68], [4.28, 4.5, 9.92], [2.14, 1.5, 11.15], [4.28, 0.0, 12.39], [4.28, 3.0, 12.39], [2.14, 4.5, 13.62], [0.0, 1.5, 14.86], [2.14, 0.0, 16.09], [2.14, 3.0, 16.09], [4.28, 4.5, 17.33], [2.14, 1.5, 18.56], [0.0, 0.0, 19.8], [0.0, 3.0, 19.8], [2.14, 4.5, 21.03], [1.86, 4.48, 35.76], [2.48, 5.98, 34.81], [3.48, 4.49, 33.97], [1.33, 5.99, 33.32], [0.41, 4.49, 32.46], [3.78, 5.99, 31.57], [1.64, 4.48, 30.97], [2.53, 5.98, 30.1], [3.39, 4.49, 29.18], [1.25, 5.99, 28.66], [0.39, 4.49, 27.75], [3.8, 5.99, 26.85], [1.66, 4.49, 26.3], [2.54, 5.98, 25.39], [3.39, 4.49, 24.47], [1.23, 6.0, 23.95], [0.47, 4.49, 23.02], [4.19, 0.21, 21.63], [1.86, 1.48, 35.76], [2.48, 2.98, 34.81], [3.48, 1.49, 33.97], [1.33, 2.99, 33.32], [0.41, 1.49, 32.46], [3.78, 2.99, 31.57], [1.64, 1.48, 30.97], [2.53, 2.98, 30.1], [3.39, 1.49, 29.18], [1.25, 2.99, 28.66], [0.39, 1.49, 27.75], [3.8, 2.99, 26.85], [1.66, 1.49, 26.29], [2.54, 3.0, 25.39], [3.38, 1.49, 24.45], [1.24, 2.98, 23.95], [0.4, 1.49, 23.07], [4.2, 2.77, 21.62]], "relaxed_positions_A": [[0.0, 1.5, 7.44], [2.14, 0.0, 8.68], [2.14, 3.0, 8.68], [4.28, 4.5, 9.92], [2.14, 1.5, 11.15], [4.28, 0.0, 12.39], [4.28, 3.0, 12.39], [2.14, 4.5, 13.62], [0.0, 1.5, 14.86], [2.13, -0.01, 16.09], [2.13, 3.0, 16.09], [4.26, 4.5, 17.35], [2.07, 1.5, 18.59], [-0.07, 0.05, 19.87], [-0.07, 2.95, 19.86], [2.1, 4.49, 20.59], [2.07, 4.49, 35.7], [2.69, 5.99, 34.75], [3.69, 4.49, 33.91], [1.54, 5.99, 33.26], [0.62, 4.49, 32.4], [4.0, 5.99, 31.52], [1.86, 4.49, 30.91], [2.75, 5.99, 30.04], [3.6, 4.5, 29.12], [1.46, 5.99, 28.6], [0.58, 4.49, 27.69], [3.97, 5.99, 26.79], [1.82, 4.49, 26.21], [2.74, 5.98, 25.32], [3.61, 4.49, 24.38], [1.51, 5.99, 23.81], [0.63, 4.49, 22.92], [4.2, 0.1, 21.8], [2.07, 1.49, 35.7], [2.69, 2.99, 34.75], [3.69, 1.49, 33.91], [1.54, 2.99, 33.26], [0.62, 1.49, 32.4], [4.0, 2.99, 31.52], [1.86, 1.49, 30.91], [2.75, 2.99, 30.04], [3.6, 1.5, 29.12], [1.46, 2.99, 28.6], [0.58, 1.49, 27.68], [3.97, 3.0, 26.8], [1.83, 1.49, 26.2], [2.74, 3.01, 25.32], [3.62, 1.5, 24.47], [1.51, 2.99, 23.82], [0.52, 1.5, 23.03], [4.21, 2.88, 21.8]], "largest_force_eV_per_A": 0.067}, "spins_of_the_non_magnet": ["from parallel spins, RuO₂'s bare slab keeps up to 1.2 µB on Ru, by Hirshfeld's partition, and 0.0 µB in all, and lies 0.19 J/m² below its state with no spin", "from that slab's spins, the joined cell gains next to nothing"], "notes_on_the_results": {"warnings": ["The atoms weren't relaxed again with those spins, and only a few collinear starts were tried. r²SCAN often favours magnetism too much, and the real crystal may have none.", "These values can't be compared with those of a calculation that gives RuO₂ no spin.", "The comparison with measurements was made on an earlier build than these single points, and wasn't repeated on theirs."], "why_null": "Values of bare_work_function_eV and contact_potential_eV that aren't known to be sound are left out."}, "run_times": ["structure search with the learned potential PET-MAD and D3 (52 atoms): 121 s on 16 vCPUs (AMD EPYC).", "r²SCAN+rVV10 relaxation of a slab in our DFT code, 3 runs (16 to 52 atoms): 56 to 1,790 s each on 16 vCPUs (AMD EPYC, Intel Xeon).", "r²SCAN+rVV10 single point of a slab in our DFT code, 3 runs (16 to 52 atoms): 41 to 323 s each on 16 vCPUs (AMD EPYC).", "r²SCAN+rVV10 single point of a slab in our DFT code (36 atoms): 78 s on 8 vCPUs (Intel Xeon).", "r²SCAN+rVV10 single point of a slab, with spin, in our DFT code, 5 runs (36 to 52 atoms): 253 to 590 s each on 16 vCPUs (AMD EPYC, Intel Xeon).", "r²SCAN+rVV10 single point of a slab, with spin, in our DFT code (16 atoms): 114 s on 8 vCPUs (Intel Xeon)."]}